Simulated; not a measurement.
{"formula": "K2BeSiSe4", "space_group": "Fddd", "property": "effective masses", "method": {"name": "r²SCAN+rVV10 without spin–orbit coupling or phonons, as the bare bands' conductivity masses, averaged over each edge's carriers at 300 K", "program": "The DFT code and BoltzTraP2 26.3.1", "known_error": "In our tests against HSE06 with spin–orbit coupling, r²SCAN's mean masses were 8% off for the electrons of 12 semiconductors and 13% off for the holes of nine, which were mostly too light."}, "notes": ["A carrier's mass is the harmonic mean over directions.", "The distance to the next band is the least at one k-point, among the states within 0.1 eV of the edge.", "Coordinates of k are in the reciprocal axes of the conventional cell.", "The remaining notes are on the crystal's structure and ground state.", "The gap in r²SCAN+rVV10 is typically 20 to 30% too narrow, by our tests."], "values": {"electron_mass_mₑ": 1.2, "electron_masses_by_direction_mₑ": {"along a": 0.63, "along c": 1.9, "along b": 2.1}, "electron_density_of_states_mass_mₑ": 2.7, "effective_density_of_conduction_states_at_300_K_per_cm3": 1.1e+20, "conduction_bottom_at": "near k = (0.32, 0.92, 0.94)", "distance_to_the_next_conduction_band_eV": 0.01, "hole_mass_mₑ": 1.1, "hole_masses_by_direction_mₑ": {"along b": 0.81, "along a": 0.81, "along c": 5.9}, "hole_density_of_states_mass_mₑ": 1.5, "effective_density_of_valence_states_at_300_K_per_cm3": 4.6e+19, "valence_top_at": "Γ", "distance_to_the_next_valence_band_eV": 0.0}, "structure": {"origin_choice": 2, "cell": {"a": 5.635, "b": 13.182, "c": 23.44}, "sites": [["K", "16g", 0.125, 0.125, 0.306], ["Be", "8a", 0.125, 0.125, 0.125], ["Si", "8b", 0.125, 0.125, 0.625], ["Se", "32h", 0.1239, 0.2796, 0.428]], "relaxed_in": "r²SCAN+rVV10", "starting_structure": "a calculated one from the Alexandria database"}, "ground_state": {"method": "r²SCAN+rVV10", "program": "dft", "energy_above_hull_meV_per_atom": 34, "magnetic_order": "none"}, "run_times": {"this_property": ["r²SCAN+rVV10 single point with band energies, 6 runs (16 atoms, 20 k-points): from 13 s (bands at 42 k-points) to 41 s (bands at 320 k-points) on 16 vCPUs, summing to 2.6 min.", "r²SCAN+rVV10 single point with band energies (16 atoms, 20 k-points, bands at 1 k-point): 11 s on 4 vCPUs (Intel Xeon).", "BoltzTraP2, band interpolation and Boltzmann transport (16 atoms, 5 bands, 708 irreducible k-points): 14 s on 4 vCPUs (Intel Xeon).", "Together these used 43 vCPU-minutes."]}}